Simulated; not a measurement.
{"formula": "CdIn2S4", "space_group": "Fd-3m", "property": "the band gap in LAK, TASK, mTASK or HLE17, semilocal stand-ins for a hybrid", "method": {"name": "a meta-GGA made for gaps, starting from the crystal as relaxed in r²SCAN", "program": "VASP 6.6.1", "settings": {"functional": "TASK"}, "run_in": "TASK", "in_general": "Each meta-GGA is self-consistent on the ground state's structure and magnetic order, without spin–orbit coupling. In our tests against measured gaps, mean errors for s–p semiconductors and wide-gap insulators were: TASK +0.1 and −0.5 eV, mTASK +0.4 and +0.5, LAK −0.2 and −2.4, HLE17 −0.3 and −1.7, and r²SCAN −0.6 and −2.5. All were low for oxides with empty d shells, and TASK averaged −0.7 in oxides and fluorides. VASP gives the levels, and our own scripts find the band edges. Any check in GPAW calls Libxc through a wrapper of our own for LAK and HLE17, and makes some of its PAW files afresh.", "caveats": ["It is calculated as a normal spinel, with all the Cd on the tetrahedral sites. Real samples can be partly inverted."]}, "structure": {"origin_choice": 2, "cell": {"a": 10.918}, "sites": [["Cd", "8a", 0.125, 0.125, 0.125], ["In", "16d", 0.5, 0.5, 0.5], ["S", "32e", 0.2595, 0.2595, 0.2595]], "relaxed_in": "r²SCAN", "starting_structure": "a measured one from the Crystallography Open Database"}, "values": {"band_gap_in_TASK_in_eV": 2.78, "excess_of_the_least_direct_gap_over_the_band_gap_in_TASK_in_eV": 0.14}, "notes_on_the_results": {"notes": ["Band gap in TASK, by VASP, on the structure that r²SCAN gave: 2.78 eV, indirect, from a point near k = (0.59, 0.59, 0) to Γ. The least direct gap is 2.92 eV, at Γ. Here k is in the reciprocal axes of the conventional cell.", "Band gap in r²SCAN itself, by our DFT code in the ground state: 1.77 eV, indirect, from a point near k = (0.6, 0.6, 0) to Γ."]}, "run_times": {"this_calculation": ["VASP, TASK ground state and band-edge search (14 atoms, 3×3×3 k-mesh): 8.2 min on 16 vCPUs (AMD EPYC)."]}}